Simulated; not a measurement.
{"formula": "Co3Ni12Ir", "space_group": "P4/mmm", "property": "plasma frequency and Fermi velocity", "method": {"name": "r²SCAN", "program": "The DFT code and BoltzTraP2 26.3.1", "known_error": "In our tests on 28 metals, its plasma frequencies missed the measured ones by 13% in the median and were mostly too high, most of all in the magnets Fe and FeSn, at 1.7 and 2.6 times the measured."}, "notes": ["BoltzTraP2 interpolated the bands from 1890 irreducible k-points. The sums over the Fermi surface are at 300 K, without spin–orbit coupling. The plasma frequency is Drude's, unscreened. All electrons are taken to have one mean free path λ, which isn't calculated. Correlations that make electrons heavier are left out.", "These are the figures of the magnetic order that is given, and can change much with that order.", "The remaining notes are on the crystal's structure and ground state.", "r²SCAN puts the magnetic metals Cr, Fe and Co too low in energy beside many of their compounds, so one that has been made can seem unstable, most of all where that element is among its competing phases.", "The magnetic orders were compared without spin–orbit coupling, which is strong on Ir, and can change which is lowest.", "r²SCAN can give a metal moments that are too large, or that the real one lacks, and can choose the wrong order."], "structure": {"cell": {"a": 3.559, "c": 13.758}, "sites": [["Co", "1a", 0, 0, 0], ["Co", "2g", 0, 0, 0.2446], ["Ni", "1c", 0.5, 0.5, 0], ["Ni", "1d", 0.5, 0.5, 0.5], ["Ni", "2h", 0.5, 0.5, 0.2456], ["Ni", "4i", 0, 0.5, 0.1226], ["Ni", "4i", 0, 0.5, 0.3677], ["Ir", "1b", 0, 0, 0.5]], "relaxed_in": "r²SCAN", "starting_structure": "a calculated one from the Alexandria database"}, "values": {"plasma_frequency_eV": 5.04, "rms_fermi_velocity_1e5_m_per_s": 3.14, "resistivity_times_mean_free_path_1e-16_ohm_m2": 8.34, "lowest_plasma_frequency_eV": 4.79, "highest_plasma_frequency_eV": 5.17, "resistivity_times_mean_free_path_along_best_axis_1e-16_ohm_m2": 7.98, "resistivity_times_mean_free_path_along_worst_axis_1e-16_ohm_m2": 9.14, "spin_polarisation_of_current_percent": 49}, "ground_state": {"method": "r²SCAN", "program": "dft", "energy_above_hull_meV_per_atom": 31, "magnetic_order": "ferromagnetic"}, "notes_on_the_results": {"notes": ["The plasma frequency is 5.17 eV in the ab plane and 4.79 along c, with a root mean square of 5.04.", "The resistivity times λ is 7.98 × 10⁻¹⁶ Ω m² in the ab plane and 9.14 along c, with a harmonic mean of 8.34.", "The mean plasma frequency is 4.36 eV for the majority spin and 2.54 eV for the minority spin, which add in squares. In these sums the two spins have 0.17 and 0.91 states per eV and atom, with root-mean-square velocities of 6.89 and 1.72 × 10⁵ m/s. With one relaxation time, the current's spin polarisation is 49%, in favour of the majority spin."]}, "run_times": {"this_property": ["r²SCAN single point with band energies, 25 runs (16 atoms, 1,352 k-points, spin-polarised): from 52 s to 3.0 min (both of those: bands at 190 k-points) on 16 vCPUs, summing to 38 min.", "BoltzTraP2, band interpolation and Boltzmann transport, 5 runs (16 atoms, 39 bands): from 30 s (60 irreducible k-points) to 69 s (1,890 irreducible k-points) on 4 vCPUs (AMD EPYC), summing to 3.4 min.", "Together these used 10 vCPU-hours."]}}